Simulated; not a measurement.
{"title": "GaCl(g) → GaCl*, on H-covered GaN(000-1)", "sort": "adsorption of a growth species", "process": "epitaxy on GaN from the vapour, or its doping, pretreatment or contamination", "equation": "GaCl(g) → GaCl*", "surface": "H-covered GaN(000-1): the face that ends in N. Three top atoms in four bear H. In the equation, * marks a group on the surface.", "molecules": ["gallium monochloride"], "series": [{"series": "adsorption of a growth species, as the face changes (reaction: GaCl(g) → GaCl*; crystal: GaN; cover: H)", "what_changes": "the face", "here": "(000-1), with one top atom in four uncovered"}, {"series": "adsorption of a growth species, as the reaction changes (crystal: GaN; face: (000-1); cover: H; with one top atom in four uncovered)", "what_changes": "the reaction", "here": "GaCl(g) → GaCl*"}, {"series": "adsorption of a growth species, as the crystal changes (reaction: GaCl(g) → GaCl*; face: (000-1); cover: H; with one top atom in four uncovered)", "what_changes": "the crystal", "here": "GaN"}], "method": {"slab": "The slab has 8 atomic layers, and was built at the bulk's r²SCAN+rVV10 lattice constants. Its lowest two layers are held, as is the underside's ending of H on three dangling bonds in four and NH₃ on the fourth. The top's reconstruction and cover were chosen, and weren't tested against others. For this record DFT relaxed all but the 45 held atoms of the slab's 126 (Ga₄₈N₅₁H₂₇), in a periodic cell of 11.01 by 11.01 Å at 120° (1.05 nm²) that is 25 Å high.", "dft": "Plane-wave PAW DFT in our DFT code, with a cutoff of 510 eV (around which the plane waves fade out), a 2×2 mesh of k-points shifted from Γ by 0.5 and 0.5 of a step, Gaussian smearing of 0.02 eV and a dipole correction. Each gas is one molecule in a box, at the same cutoff. Structures were converged on r²SCAN+rVV10's own forces, to 0.03 eV/Å unless a doubt says otherwise, by our optimiser, in which a learned potential only chooses the next point. Each energy is then a single point with a search for lower electronic states, magnetic ones included. The values in HSE06-D3(BJ), rev-vdW-DF2, RPBE and ωB97M-V are such single points on r²SCAN+rVV10's structures, and not those methods' own minima or saddles. RPBE has no dispersion term, so can put a state that dispersion binds, as it does a large adsorbed molecule, far too high.", "search": "Where a state's sites or forms were searched, that was done with the potential PET-MAD (PET-MAD-S 1.6, learned from r²SCAN without spin), with D3(BJ) added. DFT relaxed the lowest few, and its lowest is given, passing over any that were seen to have split or swapped atoms. A lower form may exist."}, "known_errors": ["This sort of step hasn't been checked against measurements. Where 17 of our saddles' energies from the gas were set against experiments, mostly for small molecules on silicon and metals, r²SCAN+rVV10 was off by 0.38 eV on average (70% of their mean size), and too low in 16. On the same structures the error was 0.30 eV (55%) in rev-vdW-DF2, 0.28 eV (51%) in RPBE.", "On our structures, mostly of non-metals, VASP's single points repeated 133 of r²SCAN+rVV10's barriers to 0.008 eV on average (1% of their mean size), and 159 reaction energies to 0.012 eV (1%). A finer k-mesh moved such values by under 0.01 eV on average (under 1%), and by 0.17 eV at most.", "Energies are electronic ones, extrapolated to no smearing, with no zero-point, thermal or entropy terms and no spin–orbit coupling. They hold for this slab and coverage, and the slab's size wasn't varied for this case."], "values": [{"quantity": "adsorption energy", "definition": "The energy with the molecule in the lowest place that was found, less that of the surface and the molecule apart, so it's negative where it binds. No path from the gas was calculated.", "eV": {"r²SCAN+rVV10": -1.56, "HSE06-D3(BJ)": -1.68, "rev-vdW-DF2": -1.31, "RPBE": -0.65, "ωB97M-V": -1.5}, "agreement": "The slab's 4 methods with dispersion agree on the sign, and span 0.37 eV, or 24% of r²SCAN+rVV10's value. RPBE, without dispersion, has the same sign as r²SCAN+rVV10."}], "states": {"about": "All of these are r²SCAN+rVV10's, unless a key names another method. An atom's number is its place in the cell, and a bonded neighbour is any atom within about 1.3 times the sum of the covalent radii, which at a saddle can be a mere contact. A slab's gap and edges are those of the whole thin slab at its k-points, surface states and underside included, so they aren't the material's own. Those points omit Γ, so they can overstate even the slab's gap, and serve only to compare states. Where a molecule has no bound empty level, its LUMO is a state of its box. The dipole is the whole cell's, and is positive where its positive end is on top.", "each": [{"state": "the surface", "formula": "Ga₄₈N₅₁H₂₇", "forms_relaxed_by_dft": 1, "gap_eV": {"r²SCAN+rVV10": 3.1, "HSE06-D3(BJ)": 3.84}, "band_edges_from_the_vacuum_eV": {"r²SCAN+rVV10": {"highest_filled": -4.45, "lowest_empty": -1.35}, "HSE06-D3(BJ)": {"highest_filled": -4.94, "lowest_empty": -1.1}}, "dipole_e_Å": 0.12}, {"state": "GaCl in the gas", "formula": "GaCl", "bonded_neighbours_Å": {"Ga1": "Cl2 2.20", "Cl2": "Ga1 2.20"}, "bader_charges_e": {"Ga1": 0.65, "Cl2": -0.65}, "homo_lumo_gap_eV": {"r²SCAN+rVV10": 4.64, "HSE06-D3(BJ)": 5.15}}, {"state": "GaCl on the surface", "formula": "Ga₄₉N₅₁H₂₇Cl", "forms_relaxed_by_dft": 2, "bonded_neighbours_Å": {"Ga127": "N10 2.08, Cl128 2.36", "Cl128": "Ga127 2.36"}, "bader_charges_e": {"Ga127": 0.59, "Cl128": -0.72}, "gap_eV": {"r²SCAN+rVV10": 2.9, "HSE06-D3(BJ)": 3.5}, "band_edges_from_the_vacuum_eV": {"r²SCAN+rVV10": {"highest_filled": -5.46, "lowest_empty": -2.55}, "HSE06-D3(BJ)": {"highest_filled": -5.73, "lowest_empty": -2.23}}, "dipole_e_Å": -0.68, "positions_Å": "N10 1.83 6.35 16.71; Ga127 1.51 6.36 18.77; Cl128 3.77 6.34 19.41"}]}, "run_times": ["relaxations with the learned potential PET-MAD and D3(BJ) (128 atoms): 132 s on 8 vCPUs (AMD EPYC).", "r²SCAN+rVV10 relaxation in our DFT code, with the learned potential PET-MAD choosing the steps, 3 runs (126 to 128 atoms): 48 to 221 s each on 16 vCPUs (AMD EPYC, Intel Xeon).", "r²SCAN+rVV10 single point in our DFT code, with a search for lower electronic states, 3 runs (126 to 128 atoms): 199 to 442 s each on 16 vCPUs (AMD EPYC, Intel Xeon).", "rev-vdW-DF2 single point in our DFT code, with a search for lower electronic states, 2 runs (126 to 128 atoms): 116 to 145 s each on 16 vCPUs (Intel Xeon).", "RPBE single point in our DFT code, with a search for lower electronic states, 2 runs (126 to 128 atoms): 66 to 96 s each on 16 vCPUs (AMD EPYC, Intel Xeon 6975P-C).", "HSE06-D3(BJ) single point in our DFT code, with a search for lower electronic states, 2 runs (126 to 128 atoms): 509 to 903 s each on 16 vCPUs (AMD EPYC, Intel Xeon 6975P-C).", "ωB97M-V single point in our DFT code, with a search for lower electronic states, 2 runs (126 to 128 atoms): 2,768 to 3,379 s each on 16 vCPUs (Intel Xeon).", "r²SCAN+rVV10 relaxation of a molecule in our DFT code, with the learned potential PET-MAD choosing the steps (2 atoms): 15 s on 8 vCPUs (AMD EPYC).", "r²SCAN+rVV10 single point of a molecule in our DFT code, with a search for lower electronic states (2 atoms): 13 s on 8 vCPUs (AMD EPYC).", "rev-vdW-DF2 single point of a molecule in our DFT code, with a search for lower electronic states (2 atoms): 8 s on 8 vCPUs (AMD EPYC).", "RPBE single point of a molecule in our DFT code, with a search for lower electronic states (2 atoms): 5 s on 8 vCPUs (AMD EPYC).", "HSE06-D3(BJ) single point of a molecule in our DFT code, with a search for lower electronic states (2 atoms): 11 s on 8 vCPUs (AMD EPYC).", "ωB97M-V single point of a molecule in our DFT code, with a search for lower electronic states (2 atoms): 25 s on 8 vCPUs (AMD EPYC)."]}